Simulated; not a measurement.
{"formula": "Nb3Te0.25Pb0.75", "space_group": "Pm-3n", "property": "random alloy", "of": {"alloy": "Nb3Te1-xPbx", "x": 0.75}, "method": {"name": "r²SCAN on a special quasirandom cell of 64 atoms, at 0 K and without the entropy of mixing", "program": "The DFT code, and icet 4.0 for the arrangement", "known_error": "We have no test on such alloys, and in our tests on eight alloys of two metals, the mixing energy missed the measured or fitted one by 17 meV per atom on average, and by 48 in Cu–Au."}, "notes": ["The cell holds only 4 Te atoms, so it is a rough stand-in for a random alloy.", "The distances are means over each shared site's 12 nearest atoms.", "The formation energy is relative to bcc Nb, fcc Pb and trigonal Te."], "structure": {"cell": {"a": 5.331}, "sites": [["Nb", "6c", 0.25, 0, 0.5], [{"Te": 0.25, "Pb": 0.75}, "2a", 0, 0, 0]], "relaxed_in": "r²SCAN", "starting_structure": "one between the relaxed Nb3Te and Nb3Pb, both begun in the structure of Nb3Te, which is a measured one from the Crystallography Open Database"}, "values": {"mixing_energy_meV_per_atom": -17.9, "interaction_parameter_eV_per_shared_site": -0.382, "formation_energy_eV_per_atom": -0.055, "net_spin_moment_μB_per_atom": 0.0, "density_g_per_cm3": 10.21, "volume_Å3_per_atom": 18.94, "volume_above_vegards_law_percent": 0.0, "mean_nearest_neighbour_distances_Å": {"Nb–Te": 2.95, "Nb–Pb": 2.99}}, "ground_state": {"method": "r²SCAN", "program": "dft", "energy_above_hull_meV_per_atom": 16}, "notes_on_the_results": {"notes": ["By a learned potential, Nb3Pb would distort in this structure and gain 5 meV per atom. Its energy and volume leave that out, while the alloy's cell was free to distort, so the mixing energy may be too low, and the departure from Vegard's law may be the distortion's.", "Among measured and predicted phases the hull is of Nb5Pb (Pmmm), Nb5Te4 (I4/m) and Pb, and lies 34 meV per atom below the end members in this structure, from which the mixing energy is taken.", "The mixing energy takes the end members on the cell's own k-points, and would be −18.8 meV per atom with them on their usual meshes. In our tests on small cells of metals, the k-points left errors of up to 4 meV per atom in the mixing energy.", "The cell's spins were started in the ferromagnetic order that was found for Nb3Pb. No other start was tried, so a lower state may exist, and a real alloy's spins may be disordered. The mixing energy is taken from each end member's own lowest state, which for Nb3Te has no moments.", "The cell ended with next to no moment.", "The structure is the supercell's average, in Nb3Te's symmetry, and the atoms lie up to 0.06 Å from its sites. A learned potential took the relaxation's first steps, and DFT finished it."]}, "run_times": {"this_property": ["The learned potential PET-MAD, first guess at the structure, which DFT may not use, 2 runs (8 atoms): 11 s each on 4 vCPUs (Intel Xeon).", "r²SCAN single point, 5 runs (8 atoms): from 5 s (686 k-points) to 8 s (256 k-points, spin-polarised, light settings) on 4 vCPUs (AMD EPYC), summing to 32 s.", "r²SCAN relaxation (8 atoms, 256 k-points, 4 steps): 5 s on 4 vCPUs (AMD EPYC).", "r²SCAN single point with band energies (8 atoms, 500 k-points, bands at 78 k-points): 9 s on 4 vCPUs (AMD EPYC).", "r²SCAN single point with density of states (8 atoms, 128 k-points, 1,024-point k-mesh for the density of states): 9 s on 4 vCPUs (AMD EPYC).", "r²SCAN+SOC single point with density of states (8 atoms, 128 k-points, 1,024-point k-mesh for the density of states): 8 s on 16 vCPUs (AMD EPYC).", "r²SCAN single point, 8 runs: from 4 s (8 atoms, 256 k-points, light settings) to 29 s (16 atoms, 128 k-points, spin-polarised, light settings) on 4 vCPUs (Intel Xeon), summing to 2.0 min.", "r²SCAN single point, 4 runs: from 7 s (16 atoms, 128 k-points, spin-polarised, light settings) to 4.9 min (64 atoms, 96 k-points) on 16 vCPUs (Intel Xeon), summing to 6.6 min.", "r²SCAN relaxation, 2 runs (8 atoms, 256 k-points, spin-polarised, 4 steps): 19 to 27 s each on 4 vCPUs (Intel Xeon).", "r²SCAN relaxation, 2 runs (64 atoms, 36 k-points, spin-polarised, 5 steps): 6.3 to 14 min each on 16 vCPUs (Intel Xeon).", "r²SCAN single point with band energies, 2 runs (8 atoms, 9×9×9 k-mesh, bands at 68 k-points, spin-polarised): 8 to 13 s each on 16 vCPUs (Intel Xeon).", "The learned potential PET-OMat, relaxations of the shaken end members, with the choice of their supercell (64 atoms): 43 s on 4 vCPUs (AMD EPYC).", "icet and the learned potential PET-OMat, search for a special quasirandom structure, and its relaxation to start DFT from (64 atoms): 40 s on 4 vCPUs (AMD EPYC).", "Together these used 7.5 vCPU-hours.", "Of these, the runs added for a random alloy's supercell (methods run: a learned potential, r²SCAN) used 7.5 vCPU-hours.", "A calculation may also rest on runs that weren't added for it.", "Its runs, timed or not, include those on its pure end members."]}}